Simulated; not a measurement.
{"formula": "CaAgZn", "space_group": "Imm2", "property": "Bader charges", "method": {"name": "r²SCAN, with Bader's analysis of the density", "program": "our DFT code", "known_error": "In our tests on over 100 crystals, our DFT code's and VASP's mean charges of an element differed by 0.01 e in the median, and by about 0.3 e at most, in perchlorates, where our DFT code's match a calculation with all the electrons."}, "notes": ["A Bader charge is not an oxidation state: in a salt it's usually smaller, and in an alloy it also counts how the atoms share the space.", "Our own script averages the atoms' charges, and gives any maximum of the density on a bond between two like atoms of a non-metal or metalloid to those atoms.", "Electrons between the atoms, as in an electride, count as an atom's unless the density has a maximum there."], "values": {"mean_charges_e": {"Ca": 1.38, "Ag": -0.94, "Zn": -0.44}, "mean_basin_volumes_Å3": {"Ca": 14.9, "Ag": 28.2, "Zn": 22.5}}, "structure": {"cell": {"a": 4.591, "b": 7.449, "c": 7.671}, "sites": [["Ca", "2a", 0, 0, 0], ["Ca", "2b", 0, 0.5, 0.1009], ["Ag", "4d", 0, 0.1976, 0.3895], ["Zn", "4d", 0, 0.3187, 0.7163]], "relaxed_in": "r²SCAN", "starting_structure": "a calculated one from the Open Quantum Materials Database"}, "ground_state": {"method": "r²SCAN", "program": "our DFT code", "energy_above_hull_meV_per_atom": 0, "magnetic_order": "none"}, "run_times": {"this_property": ["Our DFT code, r²SCAN single point with Bader charges (6 atoms, 768 k-points): 35 s on 4 vCPUs (AMD EPYC)."]}}